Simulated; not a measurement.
{"formula": "YTe3", "space_group": "Cmcm", "property": "Bader charges", "method": {"name": "r²SCAN+rVV10, with Bader's analysis of the density", "program": "our DFT code", "known_error": "In our tests on over 100 crystals, our DFT code's and VASP's mean charges of an element differed by 0.01 e in the median, and by about 0.3 e at most, in perchlorates, where our DFT code's match a calculation with all the electrons."}, "notes": ["Sites are numbered by element in the order of the structure's list, and are given only where an element's atoms differ by 0.05 e or more.", "A Bader charge is not an oxidation state: in a salt it's usually smaller, and in an alloy it also counts how the atoms share the space.", "Our own script averages the atoms' charges, and gives any maximum of the density on a bond between two like atoms of a non-metal or metalloid to those atoms.", "Electrons between the atoms, as in an electride, count as an atom's unless the density has a maximum there.", "The values leave out spin–orbit coupling."], "structure": {"cell": {"a": 4.272, "b": 25.743, "c": 4.363}, "sites": [["Y", "4c", 0, 0.1702, 0.25], ["Te", "4c", 0, 0.2942, 0.25], ["Te", "4c", 0, 0.5726, 0.25], ["Te", "4c", 0, 0.9272, 0.25]], "relaxed_in": "r²SCAN+rVV10", "starting_structure": "a calculated one from the Materials Project"}, "values": {"mean_charges_e": {"Y": 1.82, "Te": -0.61}, "charges_of_unlike_sites_e": {"Te1": -1.2, "Te2": -0.31, "Te3": -0.3}, "mean_basin_volumes_Å3": {"Y": 16.2, "Te": 34.6}}, "ground_state": {"method": "r²SCAN+rVV10", "program": "our DFT code", "energy_above_hull_meV_per_atom": 0, "magnetic_order": "none"}, "run_times": {"this_property": ["Our DFT code, r²SCAN+rVV10 single point with Bader charges (8 atoms, 480 k-points): 20 s on 16 vCPUs (Intel Xeon)."]}}